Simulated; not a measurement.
{"formula": "CaAgZn2", "space_group": "Cmcm", "property": "relaxed structure and formation energy", "method": {"name": "r²SCAN", "program": "dft", "known_error": "On alloys and other crystals with few anions or none in our tests, it missed measured formation enthalpies by 0.05 eV per atom and volumes by 1.5% on average. Its competing phases and elements may have used any of our builds. Put on one zero, their energies agreed within 0.13 meV per atom in nine of ten, but about one magnetic run in fifty ended in another state."}, "notes": ["A learned potential took the relaxation's first steps, and DFT finished it. No distortion of lower symmetry was looked for, except any that an order of spins or orbitals brings, so the crystal may be unstable against one.", "The hull is built from a list of measured and predicted phases of these elements, in the same method. Most of those were relaxed by a learned potential and then loosely by DFT, which in a few left the potential's cell as it was.", "In our tests the cohesive energies of 22 transition metals missed by 0.4 eV per atom on average, and a compound carries its elements' errors in proportion.", "The states at the Fermi level are averaged over about 0.1 eV.", "The formation energy is relative to fcc Ca, fcc Ag and hcp Zn."], "structure": {"cell": {"a": 4.6, "b": 10.04, "c": 6.829}, "sites": [["Ca", "4c", 0, 0.087, 0.25], ["Ag", "4c", 0, 0.7906, 0.25], ["Zn", "8f", 0, 0.3779, 0.0647]], "relaxed_in": "r²SCAN", "before_relaxation": {"source": "a calculated one from the Alexandria database", "space_group": "Cmcm", "cell": {"a": 4.674, "b": 10.324, "c": 6.775}, "sites": [["Ca", "4c", 0, 0.0902, 0.25], ["Ag", "4c", 0, 0.7939, 0.25], ["Zn", "8f", 0, 0.3803, 0.0614]]}}, "values": {"formation_energy_eV_per_atom": -0.248, "energy_above_hull_meV_per_atom": 30, "cohesive_energy_eV_per_atom": 2.22, "band_gap_eV": 0.0, "states_at_fermi_level_per_eV_per_atom": 0.51, "unenhanced_sommerfeld_coefficient_mJ_per_K2_per_mol_of_atoms": 1.2, "density_g_per_cm3": 5.87, "volume_Å3_per_atom": 19.71, "magnetic_order": "none", "dimensions_of_bonding": 3, "is_polar": false, "nearest_neighbours_Å": {"Zn–Zn": 2.53, "Ag–Zn": 2.73, "Ca–Ag": 2.98}, "neighbours": {"Ca": "3 Ag (1 at 2.98 and 2 at 3.08 Å) and 10 Zn (4 at 3.17, 2 at 3.18 and 4 at 3.36 Å)", "Ag": "6 Zn (2 at 2.73 and 4 at 2.77 Å) and 3 Ca (1 at 2.98 and 2 at 3.08 Å)", "Zn": "2 Zn at 2.53 and 2.61 Å, 3 Ag (1 at 2.73 and 2 at 2.77 Å) and 5 Ca (2 at 3.17, 1 at 3.18 and 2 at 3.36 Å)"}, "shortest_distances_of_other_pairs_Å": {"Ca–Ca": 3.84}, "lowest_mixture_of_other_formulas": [{"formula": "CaZn5", "space_group": "P6/mmm", "share_of_atoms": 0.5, "formation_energy_eV_per_atom": -0.263, "structure_is_from": "the Materials Project"}, {"formula": "Ca2Ag3Zn", "space_group": "Cm", "share_of_atoms": 0.5, "formation_energy_eV_per_atom": -0.294, "structure_is_from": "OQMD"}], "energy_above_that_mixture_meV_per_atom": 30}, "notes_on_the_results": {"notes": ["Learned potentials relaxed some other structures of this formula and put them higher, and DFT didn't calculate them. The nearest is in space group Fm-3m, and is estimated to lie about 110 meV per atom higher.", "The relaxed crystal is itself among the listed phases, one from Alexandria.", "No lower state came from starting with parallel spins."]}, "run_times": {"relaxation_and_ground_state": ["The learned potential PET-MAD, first guess at the structure, which DFT may not use (8 atoms): 13 s on 4 vCPUs (Intel Xeon).", "r²SCAN single point, 5 runs (8 atoms): from 8 s (240 k-points, light settings) to 18 s (576 k-points) on 4 vCPUs (AMD EPYC), summing to 67 s.", "r²SCAN relaxation (8 atoms, 240 k-points, 5 steps): 11 s on 16 vCPUs (AMD EPYC).", "r²SCAN single point with band energies (8 atoms, 288 k-points, bands at 262 k-points): 9 s on 16 vCPUs (AMD EPYC).", "Together these used 11 vCPU-minutes."]}}